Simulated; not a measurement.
{"material": "amorphous SiO₂/largely crystalline HfO₂ with an oxide layer of 50% Ga and 50% Tc", "family": "dipole layers between amorphous silica and largely crystalline hafnia", "design": {"dopant": "Ga", "codopant": "Tc", "share": 50}, "added_cations_1e14_per_cm2": {"Ga": 3.63, "Tc": 3.63}, "method": "Learned potentials made this structure. NEP89 quenched the two films, and PET-MAD relaxed them, and then, with every mass set to 25 u, melted the middle of the stack at 5000 K, held it at 3200 K for 4.5 ps, cooled it to 1400 K in 9 ps and then to 100 K, and relaxed it. r²SCAN at 500 eV (PAW, Γ point, dipole correction) then relaxed it for up to 12 steps, towards 0.12 eV/Å. Atoms tagged 0 stayed where the potentials put them, and those tagged 2 moved as one body. The undoped stacks' and crystalline oxides' values were calculated beforehand in the DFT code, with the same PAW files. A threshold shift is the vacuum step of a blank, which is the same stack with a layer of HfO₂, less this stack's. In trials with Tc alone, no chain of bonds joined the silica to the hafnia in 8 of 11 cells. The shift of such a cell is that of two separate faces with the oxide between them, and not of a bonded gate stack.", "check_against_measurements": "This method missed its check: for six elements, differences between mean shifts were 0.32 V off, where 0.25 was allowed and predicting no change gives 0.44. That supports a large change's direction, and not its size. The other quantities are unchecked. No measured shift was compared for Ga. No measured shift was compared for Tc.", "limits": "There is no silicon channel, gate metal or fixed charge, and the layer was put at the interface by hand. The potentials have no explicit long-range electrostatics. PET-MAD's energies favour large dipoles more than r²SCAN's do, so it probably exaggerates differences between layers. The slab's free faces can set its gap. The melt's height is fixed by an assumed volume for each oxide, which the added thickness mostly repeats.", "note": "This is one small glass. Its step scatters from glass to glass by 0.6 to 1.2 V, depending on the layer, so only the mean of many is a prediction. A state's shares are as the DFT code divides it among the atoms, and another division would give other shares.", "zero_of_the_shifts": "The blank only adds HfO₂ to HfO₂, which should shift nothing, yet its vacuum step lies 0.26 ± 0.05 V from that of the stack with no layer, for an unknown cause. So the zero of these shifts is unsure by about that much, and those from the blank were mostly more negative than the measured ones. This layer's mean shift is negative from the blank and positive from the stack with no layer, so the calculation doesn't show which way it moves a threshold.", "threshold_shift_of_all_cells_V": {"mean": -0.066, "standard_error": 0.079, "cells": 108, "mean_from_the_stack_with_no_layer": 0.228}, "r2SCAN": {"vacuum_step_hafnia_less_silica_eV": -0.777, "slab_gap_eV": 0.206, "highest_filled_state_shares": {"Si": 0.0, "O": 0.94, "Hf": 0.05, "Tc": 0.0, "Ga": 0.0}, "lowest_empty_state_shares": {"Si": 0.02, "O": 0.48, "Hf": 0.0, "Tc": 0.5, "Ga": 0.0}, "threshold_shift_V": -0.641, "largest_force_left_eV_per_angstrom": 0.214, "dopants": {"Ga": {"effective_coordination_number": 4.08, "oxygen_bond_angstrom": 1.867, "share_of_its_oxygens_on_Si": 0.38, "share_of_its_oxygens_on_Hf": 0.62}, "Tc": {"effective_coordination_number": 3.81, "oxygen_bond_angstrom": 1.723, "share_of_its_oxygens_on_Si": 0.19, "share_of_its_oxygens_on_Hf": 0.25}}, "Si_O_Si_bridges": 41, "oxygens_on_one_Si": 14, "O_O_bonds": 0}, "structure_from_the_learned_potentials": {"cell_angstrom": [10.5, 10.5, 31.0], "elements": "Si O O Si Si Si Si O O Si Si O Si O O O O O O Si O O Si O O O O Si O Si O Si O O O O O O Si O O O Si O Si O Si Si O Si O Si Si O O Si O O O O O O O Si O Si O O O O O O O O O Hf Hf Hf O O O Hf O Hf O Hf O Hf Hf Hf O O O Hf O O Hf Hf O O Hf Hf O O O Hf O O Hf O O Hf O O O O O Hf Hf O O Hf O O Hf O O Hf Hf O O O O O O O O O O O Hf O O O O Tc Ga O O Ga O O O Ga Tc O O O O O Ga O O O O O O O O Tc O Tc", "tags": "0001100000110101011101100110010111110111010011111000110111100100101010101212122222122221221121121121212111221112112121221122122221112112112111221111111111111111111111111111", "positions_angstrom": [[0.76, 0.581, 6.186], [4.452, 4.374, 8.352], [8.65, 3.185, 7.076], [1.189, 4.965, 12.807], [9.312, 4.41, 10.85], [4.683, 7.5, 6.886], [5.706, 1.906, 6.279], [0.191, 9.733, 6.893], [2.17, 0.05, 5.534], [8.631, 1.666, 6.486], [7.188, 6.693, 11.14], [3.682, 7.483, 10.795], [9.533, 9.768, 8.036], [0.592, 5.625, 17.203], [4.379, 6.017, 6.273], [0.171, 4.508, 11.68], [1.183, 1.844, 7.112], [1.884, 8.971, 11.778], [8.706, 2.941, 11.202], [7.783, 1.764, 11.712], [5.341, 3.475, 6.014], [7.237, 9.397, 16.602], [3.683, 3.521, 12.505], [3.704, 10.429, 7.789], [3.813, 7.754, 8.242], [4.01, 1.888, 12.372], [8.463, 5.688, 11.309], [9.352, 4.511, 7.679], [2.787, 3.875, 6.376], [7.141, 5.577, 16.426], [4.206, 8.718, 5.896], [1.698, 8.242, 18.752], [10.386, 9.932, 9.472], [0.729, 7.708, 15.375], [2.228, 3.33, 16.349], [3.962, 1.818, 9.75], [7.197, 1.58, 5.736], [7.436, 8.198, 11.777], [3.245, 4.296, 9.452], [6.42, 5.868, 15.018], [8.646, 0.603, 7.729], [3.726, 4.114, 10.975], [1.56, 3.396, 7.323], [2.054, 3.38, 8.868], [2.873, 7.248, 9.429], [4.979, 7.856, 15.836], [8.585, 9.273, 11.979], [2.881, 7.641, 12.198], [1.415, 7.973, 9.459], [7.62, 7.162, 8.034], [9.89, 1.242, 5.493], [4.726, 0.668, 8.819], [4.83, 1.398, 11.066], [0.474, 5.162, 14.311], [8.622, 8.436, 8.031], [0.712, 8.935, 10.551], [7.059, 6.883, 9.524], [5.267, 10.461, 10.219], [2.153, 3.7, 13.019], [9.582, 4.357, 9.275], [0.354, 4.46, 7.044], [9.936, 8.567, 11.494], [4.675, 0.869, 5.559], [4.265, 4.461, 6.728], [8.281, 0.254, 11.352], [3.661, 10.243, 6.164], [2.489, 5.717, 9.303], [8.454, 5.859, 7.45], [1.81, 6.395, 12.415], [5.608, 1.663, 7.896], [4.609, 4.306, 13.517], [6.298, 7.531, 7.148], [2.23, 5.103, 21.582], [6.453, 1.576, 25.504], [9.691, 6.487, 19.693], [5.015, 1.575, 23.979], [6.1, 8.57, 20.118], [10.27, 5.07, 23.974], [6.127, 10.324, 23.692], [8.898, 5.069, 25.443], [3.601, 6.83, 23.499], [10.265, 1.574, 23.976], [7.52, 1.485, 20.998], [5.012, 8.576, 23.984], [3.599, 10.328, 23.496], [7.6, 10.323, 25.077], [8.859, 3.315, 23.491], [3.306, 6.923, 21.414], [7.603, 6.822, 25.077], [7.604, 3.32, 25.075], [4.726, 2.795, 17.17], [3.481, 5.018, 17.999], [3.642, 8.58, 25.456], [0.744, 5.19, 20.22], [4.962, 0.108, 19.881], [8.853, 6.825, 23.492], [8.86, 7.822, 18.394], [0.816, 1.73, 19.405], [1.201, 8.575, 25.504], [2.272, 8.598, 21.824], [2.35, 6.825, 25.081], [8.692, 3.23, 21.351], [6.136, 3.323, 23.683], [7.406, 8.621, 21.686], [8.779, 9.629, 13.619], [3.232, 10.239, 21.431], [0.886, 3.322, 23.684], [6.459, 5.071, 25.504], [8.944, 10.228, 21.255], [7.68, 3.688, 19.381], [7.234, 6.885, 19.734], [2.352, 3.322, 25.078], [4.959, 3.232, 19.912], [2.621, 7.831, 17.497], [0.879, 6.824, 23.691], [9.919, 8.498, 21.823], [0.877, 10.326, 23.69], [8.596, 6.893, 21.454], [2.348, 10.326, 25.08], [8.894, 8.574, 25.447], [7.466, 5.011, 21.524], [6.133, 5.061, 20.011], [3.643, 1.575, 25.453], [3.608, 3.321, 23.495], [3.394, 3.332, 21.335], [6.128, 6.825, 23.693], [1.206, 5.072, 25.504], [10.264, 8.575, 23.976], [5.019, 5.072, 23.98], [2.535, 9.558, 19.37], [6.02, 5.569, 17.681], [10.325, 0.152, 19.891], [8.85, 10.325, 23.49], [10.137, 2.308, 17.848], [4.666, 1.624, 21.938], [6.454, 8.574, 25.507], [4.757, 8.598, 21.71], [9.835, 1.578, 21.944], [1.201, 1.578, 25.505], [2.169, 3.604, 19.484], [4.381, 6.886, 17.638], [1.85, 6.968, 19.806], [3.647, 5.073, 25.449], [8.893, 1.569, 25.45], [8.179, 6.779, 16.879], [1.193, 6.133, 15.682], [3.898, 10.362, 18.315], [6.291, 2.069, 11.27], [7.939, 9.354, 19.363], [5.812, 1.659, 20.484], [5.141, 8.719, 18.211], [0.209, 8.509, 18.232], [8.778, 0.889, 15.921], [5.234, 6.034, 13.578], [5.693, 9.444, 15.917], [5.982, 6.073, 11.921], [7.979, 4.172, 16.471], [10.264, 3.396, 20.119], [7.855, 1.81, 13.394], [3.952, 7.486, 13.386], [8.694, 3.337, 17.883], [4.678, 6.762, 19.773], [5.927, 9.949, 14.334], [0.11, 1.338, 13.917], [2.891, 6.001, 15.627], [4.572, 0.174, 16.594], [10.029, 5.193, 21.866], [4.771, 5.064, 21.741], [2.249, 1.525, 21.104], [3.215, 3.289, 17.697], [2.715, 1.474, 18.304], [9.077, 0.806, 14.29]]}, "structure_after_r2SCAN": {"cell_angstrom": [10.5, 10.5, 31.0], "elements": "Si O O Si Si Si Si O O Si Si O Si O O O O O O Si O O Si O O O O Si O Si O Si O O O O O O Si O O O Si O Si O Si Si O Si O Si Si O O Si O O O O O O O Si O Si O O O O O O O O O Hf Hf Hf O O O Hf O Hf O Hf O Hf Hf Hf O O O Hf O O Hf Hf O O Hf Hf O O O Hf O O Hf O O Hf O O O O O Hf Hf O O Hf O O Hf O O Hf Hf O O O O O O O O O O O Hf O O O O Tc Ga O O Ga O O O Ga Tc O O O O O Ga O O O O O O O O Tc O Tc", "tags": "0001100000110101011101100110010111110111010011111000110111100100101010101212122222122221221121121121212111221112112121221122122221112112112111221111111111111111111111111111", "positions_angstrom": [[0.76, 0.581, 6.186], [4.452, 4.374, 8.352], [8.65, 3.185, 7.076], [0.975, 5.008, 12.737], [9.115, 4.218, 10.804], [4.683, 7.5, 6.886], [5.706, 1.906, 6.279], [0.191, 9.733, 6.893], [2.17, 0.05, 5.534], [8.631, 1.666, 6.486], [6.954, 6.513, 11.092], [3.489, 7.62, 10.742], [9.533, 9.768, 8.036], [-0.029, 6.298, 16.941], [4.379, 6.017, 6.273], [-0.142, 4.414, 11.784], [1.183, 1.844, 7.112], [1.606, 8.989, 11.719], [8.636, 2.659, 10.993], [7.772, 1.539, 11.712], [5.341, 3.475, 6.014], [6.532, 10.331, 16.427], [3.518, 3.553, 12.486], [3.704, 10.429, 7.789], [3.813, 7.754, 8.242], [3.816, 1.922, 12.32], [8.048, 5.317, 11.265], [9.352, 4.511, 7.679], [2.787, 3.875, 6.376], [6.558, 6.283, 16.312], [4.206, 8.718, 5.896], [0.925, 8.923, 18.388], [10.33, 9.997, 9.473], [0.317, 8.078, 14.856], [1.507, 4.124, 16.291], [4.019, 1.872, 9.74], [7.197, 1.58, 5.736], [7.311, 7.918, 11.899], [3.224, 4.324, 9.432], [6.002, 6.355, 14.818], [8.646, 0.603, 7.729], [3.616, 4.155, 10.969], [1.56, 3.396, 7.323], [2.054, 3.38, 8.868], [2.782, 7.277, 9.352], [4.516, 8.493, 15.593], [8.463, 8.998, 11.886], [2.608, 7.671, 12.093], [1.309, 7.978, 9.322], [7.62, 7.162, 8.034], [9.89, 1.242, 5.493], [4.726, 0.668, 8.819], [4.756, 1.38, 11.109], [0.281, 5.403, 14.211], [8.622, 8.436, 8.031], [0.559, 8.875, 10.437], [7.046, 6.886, 9.508], [5.189, 10.446, 10.24], [1.978, 3.782, 12.982], [9.582, 4.357, 9.275], [0.354, 4.46, 7.044], [9.729, 8.3, 11.202], [4.675, 0.869, 5.559], [4.265, 4.461, 6.728], [8.13, -0.005, 11.321], [3.661, 10.243, 6.164], [2.457, 5.736, 9.234], [8.454, 5.859, 7.45], [1.566, 6.386, 12.155], [5.608, 1.663, 7.896], [4.431, 4.342, 13.509], [6.298, 7.531, 7.148], [1.322, 5.875, 21.293], [5.532, 2.344, 25.204], [8.858, 7.316, 19.43], [4.094, 2.343, 23.678], [5.23, 9.354, 19.867], [9.35, 5.839, 23.674], [5.206, 11.092, 23.391], [7.977, 5.838, 25.142], [2.68, 7.599, 23.199], [9.344, 2.343, 23.675], [6.628, 2.212, 20.806], [4.092, 9.345, 23.684], [2.678, 11.096, 23.196], [6.679, 11.092, 24.776], [7.938, 4.083, 23.191], [2.423, 7.671, 21.107], [6.682, 7.591, 24.776], [6.683, 4.088, 24.774], [3.992, 3.417, 17.016], [2.854, 5.683, 17.967], [2.721, 9.348, 25.156], [-0.141, 5.955, 19.916], [4.137, 0.851, 19.581], [7.932, 7.593, 23.192], [8.068, 8.688, 18.159], [-0.066, 2.413, 19.176], [0.28, 9.344, 25.203], [1.363, 9.334, 21.499], [1.429, 7.593, 24.781], [7.769, 4.019, 21.06], [5.215, 4.092, 23.383], [6.492, 9.353, 21.437], [8.796, 9.359, 13.52], [2.33, 10.964, 21.135], [-0.034, 4.091, 23.383], [5.538, 5.839, 25.204], [8.079, 10.995, 20.968], [6.625, 4.292, 19.198], [6.385, 7.678, 19.448], [1.431, 4.091, 24.777], [3.976, 3.945, 19.616], [1.858, 8.446, 17.153], [-0.042, 7.593, 23.39], [9.012, 9.252, 21.546], [-0.044, 11.094, 23.39], [7.696, 7.667, 21.163], [1.427, 11.094, 24.78], [7.973, 9.343, 25.147], [6.565, 5.805, 21.239], [5.241, 5.817, 19.726], [2.722, 2.344, 25.152], [2.688, 4.09, 23.195], [2.463, 4.069, 21.076], [5.207, 7.594, 23.393], [0.286, 5.84, 25.203], [9.343, 9.344, 23.676], [4.098, 5.84, 23.68], [1.772, 10.209, 19.02], [5.308, 6.279, 17.441], [9.593, 0.772, 19.707], [7.929, 11.094, 23.189], [9.187, 2.678, 17.614], [3.78, 2.387, 21.639], [5.533, 9.342, 25.206], [3.849, 9.372, 21.424], [9.013, 2.434, 21.558], [0.28, 2.346, 25.205], [1.222, 4.314, 19.26], [3.678, 7.595, 17.343], [1.013, 7.673, 19.466], [2.726, 5.842, 25.148], [7.972, 2.338, 25.149], [7.406, 7.649, 16.658], [0.799, 6.598, 15.488], [3.104, 11.09, 18.008], [6.23, 1.89, 11.568], [7.119, 10.182, 19.167], [4.944, 2.428, 20.195], [4.383, 9.475, 17.867], [-0.549, 9.213, 17.837], [9.244, 0.534, 15.816], [4.912, 6.121, 13.404], [5.008, 10.171, 15.692], [5.592, 6.05, 11.702], [7.528, 5.01, 16.538], [9.191, 4.254, 19.537], [8.184, 1.581, 13.372], [3.611, 7.508, 13.311], [7.988, 3.985, 17.908], [3.85, 7.583, 19.483], [5.269, 10.605, 14.088], [0.388, 0.799, 13.697], [2.51, 6.547, 15.586], [3.734, 0.822, 16.24], [9.132, 5.863, 21.541], [3.867, 5.823, 21.42], [1.356, 2.264, 20.872], [2.53, 3.977, 17.618], [1.905, 2.168, 18.12], [9.338, 0.446, 14.171]]}, "run_times": ["melt and quench of 2 cells with the learned potential PET-MAD, 64 runs (172 atoms): 3,094 to 6,171 s each on 4 vCPUs (AMD EPYC, Intel Xeon).", "r²SCAN relaxation, 128 runs (172 atoms): 133 to 1,219 s each on 16 vCPUs (AMD EPYC, Intel Xeon).", "HSE06 single point, 4 runs (172 atoms): 680 to 1,584 s each on 16 vCPUs (AMD EPYC, Intel Xeon)."]}